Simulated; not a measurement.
{"formula": "Sc4FeGa", "space_group": "P-1", "property": "orbital make-up of the electronic states", "method": {"name": "r²SCAN, with Löwdin's projections of the states", "program": "our DFT code", "known_error": "In our tests on 61 crystals, our DFT code and VASP agreed within 0.05 eV on a centre and 1 point on a share nine times in ten, but another choice of orbitals often changes a share by 10 to 60% of itself, and typically moves a centre by 0.1 eV, or by 0.3 for an early metal's d and 0.7 for a metal's p."}, "notes": ["Our DFT code projects the states on free atoms' orbitals, made orthogonal by Löwdin's method, and our own script averages over energy, so counts and shares are approximate.", "A shell's centre is the mean energy of the middle 80% of its filled states, over all its element's atoms, and its marks are the means around their 10% and 90% points. Its count includes its share of the bonds, so a formally empty shell has one too.", "Energies are from the Fermi level, and states are counted down to −12 eV, or −17 for Sc 3d, Ga 4s and Ga 4p. A shell may have gaps between its marks, so its centre is a mean and needn't be a level. Weight in a distant band can pull a mark far out, and the centre too.", "Densities of states are of both spins, and are converged to about 5%, except beside narrow peaks and in dips. Those at the Fermi level are averaged over about 0.1 eV, so beside a steep edge they take in its tail.", "The rest of the states lies in shells that aren't named, such as most elements' outer s, or in no orbital, as between the atoms. Most metals' empty p shells aren't projected on, so their neighbours' counts and shares take in part of that weight.", "The d shell of Sc is wide enough to take in part of the neighbours' states, so its weight in the filled states and at the Fermi level can be too high.", "The remaining notes are on the crystal's structure and ground state.", "r²SCAN puts the magnetic metals Cr, Fe and Co too low in energy beside many of their compounds, so one that has been made can seem unstable, most of all where that element is among its competing phases.", "r²SCAN can give a metal moments that are too large, or that the real one lacks, and can choose the wrong order."], "caution": "The crystal's structure or ground state is in some doubt; see the notes after the results.", "values": {"filled_shells": {"Sc 3d": {"electrons_per_atom": 1.8, "centre_eV": -1.35, "lower_mark_eV": -3.4, "upper_mark_eV": -0.3}, "Fe 3d": {"electrons_per_atom": 6.9, "centre_eV": -2.21, "lower_mark_eV": -3.1, "upper_mark_eV": -0.8}, "Ga 4s": {"electrons_per_atom": 1.3, "centre_eV": -6.29, "lower_mark_eV": -7.1, "upper_mark_eV": -3.5}, "Ga 4p": {"electrons_per_atom": 2.9, "centre_eV": -1.77, "lower_mark_eV": -3.4, "upper_mark_eV": -0.5}}, "states_at_the_fermi_level_per_eV_per_atom": 0.55, "mean_states_per_eV_per_atom_in_ranges_from_the_fermi_level": {"−1.5 to 0 eV": 0.95, "−0.3 to 0 eV": 0.67, "0 to 0.3 eV": 0.77, "0 to 1.5 eV": 1.17}, "shares_at_the_fermi_level_percent": {"Sc 3d": 63, "Fe 3d": 15, "Ga 4p": 8, "the rest": 13}, "states_at_the_fermi_level_per_eV_per_atom_of_its_element": {"Sc 3d": 0.52, "Fe 3d": 0.5, "Ga 4s": 0.015, "Ga 4p": 0.27}}, "structure": {"cell": {"a": 5.54, "b": 6.993, "c": 7.609, "alpha": 112.09, "beta": 103.9, "gamma": 102.84}, "sites": [["Sc", "2i", 0.0438, 0.3665, 0.2345], ["Sc", "2i", 0.1972, 0.8553, 0.2644], ["Sc", "2i", 0.3351, 0.3519, 0.6467], ["Sc", "2i", 0.368, 0.1539, 0.973], ["Fe", "2i", 0.2513, 0.5015, 0.9997], ["Ga", "2i", 0.3475, 0.7708, 0.6115]], "relaxed_in": "r²SCAN", "starting_structure": "a calculated one from the Alexandria database"}, "ground_state": {"method": "r²SCAN", "program": "our DFT code", "energy_above_hull_meV_per_atom": 88, "magnetic_order": "antiferromagnetic"}, "notes_on_the_results": {"notes": ["Within 1.5 eV of the Fermi level the density of states, per eV and atom and averaged over about 0.1 eV, is highest (1.57) at +1.25 eV. Within 1.5 eV of the Fermi level it is lowest (0.55) at the Fermi level.", "The remaining notes are on the crystal's structure and ground state.", "The crystal's relaxation began in space group C2/c with 12 atoms in the primitive cell, and didn't keep that symmetry.", "Against the structure on which the magnetic orders were first compared, the lowest one's relaxation strains the crystal by up to 6.3% and shifts atoms by up to 0.25 Å."]}, "run_times": {"this_property": ["Our DFT code, r²SCAN single point with density of states (24 atoms, 105 k-points, 702-point k-mesh for the density of states, spin-polarised): 10 min on 16 vCPUs (AMD EPYC)."]}}